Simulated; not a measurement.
{"formula": "C6H8Br2O2S", "space_group": "P-1", "property": "refractive index and optical absorption", "method": {"name": "r²SCAN+rVV10 by independent particles, moved to HSE06's gap, without excitons, local fields, phonons or spin–orbit coupling", "program": "dft", "known_error": "In our tests on three crystals of molecules or rare-gas atoms the refractive index was 6 to 9% too high, partly because their relaxed cells are denser than the measured ones."}, "notes": ["Local fields, which are strong in a molecule or a molecular ion, would lower the index most along its bonds, and can halve the birefringence, though they hardly changed a carbonate's.", "The onsets rest on HSE06's gap, which is too narrow in such crystals, and leave out excitons, which lower a real edge and so take back much of that error, or reverse it. In our two tests, that gap lay 0.3 and 0.4 eV above the measured edge of absorption.", "The remaining notes are on the crystal's structure and ground state.", "In a crystal of molecules, the gap in r²SCAN+rVV10 was typically 35 to 45% narrower than by G₀W₀ in our tests."], "structure": {"cell": {"a": 9.296, "b": 9.555, "c": 12.387, "alpha": 70.11, "beta": 73.65, "gamma": 62.06}, "sites": [["C", "2i", 0.0057, 0.2623, 0.2542], ["C", "2i", 0.0204, 0.2562, 0.3733], ["C", "2i", 0.1204, 0.6364, 0.5603], ["C", "2i", 0.1481, 0.7722, 0.0945], ["C", "2i", 0.1684, 0.1546, 0.408], ["C", "2i", 0.2115, 0.1242, 0.5216], ["C", "2i", 0.2979, 0.0718, 0.3188], ["C", "2i", 0.3166, 0.7708, 0.0521], ["C", "2i", 0.3422, 0.8895, 0.9448], ["C", "2i", 0.3697, 0.573, 0.2353], ["C", "2i", 0.3935, 0.3658, 0.9032], ["C", "2i", 0.4312, 0.6646, 0.1219], ["H", "2i", 0.0189, 0.3683, 0.1894], ["H", "2i", 0.0627, 0.8753, 0.1326], ["H", "2i", 0.1001, 0.6467, 0.4753], ["H", "2i", 0.1064, 0.7451, 0.7495], ["H", "2i", 0.095, 0.7658, 0.0288], ["H", "2i", 0.1086, 0.1713, 0.5867], ["H", "2i", 0.1642, 0.5097, 0.6097], ["H", "2i", 0.2898, -0.0033, 0.5547], ["H", "2i", 0.2512, 1.0133, 0.9453], ["H", "2i", 0.3146, 0.4961, 0.8857], ["H", "2i", 0.3404, 0.6313, 0.3056], ["H", "2i", 0.3769, 0.9443, 0.3527], ["H", "2i", 0.3732, 0.1394, 0.2692], ["H", "2i", 0.354, 0.3035, 0.989], ["H", "2i", 0.4515, 0.4439, 0.2608], ["H", "2i", 0.4648, 0.887, 0.9238], ["O", "2i", 0.0533, 0.6119, 0.3066], ["O", "2i", 0.1318, 0.9458, 0.2696], ["O", "2i", 0.2243, 0.4554, 0.1573], ["O", "2i", 0.254, 0.1102, 0.1029], ["S", "2i", 0.1787, 0.082, 0.2232], ["S", "2i", 0.1829, 0.5878, 0.2085], ["Br", "2i", 0.308, 0.8514, 0.8067], ["Br", "2i", 0.3129, 0.6892, 0.5324], ["Br", "2i", 0.342, 0.2886, 0.7939], ["Br", "2i", 0.3546, 0.2375, 0.5033]], "relaxed_in": "r²SCAN+rVV10", "starting_structure": "a measured one from the Crystallography Open Database"}, "values": {"refractive_index_at_long_wavelengths": 1.76, "electronic_permittivity": 3.09, "refractive_index_at_589_nm": 1.8, "refractive_index_at_589_nm_by_polarisation": {"at 22° from b": 1.69, "at 41° from c": 1.75, "at 25° from a": 1.94}, "birefringence_at_long_wavelengths": 0.206, "birefringence_at_589_nm": 0.248, "abbe_number": 26, "onset_of_direct_absorption_at_1_per_μm_eV": 4.33, "onset_above_band_gap_eV": 0.0, "onset_of_direct_absorption_at_10_per_μm_eV": 4.35, "direct_absorption_at_589_nm_per_μm": 0, "efficiency_of_an_ideal_solar_cell_0.5_μm_thick_by_direct_absorption_percent": 0.0}, "ground_state": {"method": "r²SCAN+rVV10", "program": "dft", "energy_above_hull_meV_per_atom": 232, "magnetic_order": "none"}, "notes_on_the_results": {"notes": ["Every transition is moved up by 0.85 eV, which makes the least direct gap 4.33 eV, as in HSE06. That is also its band gap.", "The transition across r²SCAN+rVV10's least direct gap, at Γ, is allowed: its Kane energy 2|p|²/m is 2.66 eV, as a mean over polarisations.", "Some polarisation reaches 1 per μm at 4.33 eV, and at 4.76 eV all of them do, a spread of 0.43 eV. The first polarisation lies at 15° from a and the last at 15° from b, 90° apart.", "Up to 11 eV, the mean ε₂, smoothed by 0.1 eV, has peaks of 3.4 at 5.0 eV, 3.5 at 9.4 eV and 3.7 at 10.7 eV."]}, "run_times": {"this_property": ["HSE06 single point with band energies (76 atoms, 8 k-points, bands at 5 k-points): 99 s on 32 vCPUs (Intel Xeon).", "r²SCAN+rVV10 single point with independent-particle optics (76 atoms, 3×3×3 k-mesh, 332 bands, k·p interpolation between the k-points): 56 s on 16 vCPUs (AMD EPYC).", "r²SCAN+rVV10 single point with independent-particle optics (76 atoms, 3×3×3 k-mesh, 1 k-point for the optics, 112 empty bands): 47 s on 16 vCPUs (AMD EPYC).", "Together these used 80 vCPU-minutes."]}}